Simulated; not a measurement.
{"formula": "La2Cu3AgAs4", "space_group": "P-4m2", "property": "orbital make-up of the electronic states", "method": {"name": "r²SCAN, with Löwdin's projections of the states", "program": "our DFT code", "known_error": "In our tests on 61 crystals, our DFT code and VASP agreed within 0.05 eV on a centre and 1 point on a share nine times in ten, but another choice of orbitals often changes a share by 10 to 60% of itself, and typically moves a centre by 0.1 eV, or by 0.3 for an early metal's d and 0.7 for a metal's p."}, "notes": ["Our DFT code projects the states on free atoms' orbitals, made orthogonal by Löwdin's method, and our own script averages over energy, so counts and shares are approximate.", "A shell's centre is the mean energy of the middle 80% of its filled states, over all its element's atoms, and its marks are the means around their 10% and 90% points. Its count includes its share of the bonds, so a formally empty shell has one too.", "Energies are from the Fermi level, and states are counted down to −12 eV, or −17 for La 5d, As 4s and As 4p. A shell may have gaps between its marks, so its centre is a mean and needn't be a level. Weight in a distant band can pull a mark far out, and the centre too.", "Densities of states are of both spins, and are converged to about 5%, except beside narrow peaks and in dips. Those at the Fermi level are averaged over about 0.1 eV, so beside a steep edge they take in its tail.", "The rest of the states lies in shells that aren't named, such as most elements' outer s, or in no orbital, as between the atoms. Most metals' empty p shells aren't projected on, so their neighbours' counts and shares take in part of that weight.", "The d shell of La is wide enough to take in part of the neighbours' states, so its weight in the filled states and at the Fermi level can be too high.", "The f shell of La is empty in the free atom, so its count is mixed in from other states, and its weight in the filled states and at the Fermi level depends much on the projection."], "structure": {"cell": {"a": 4.419, "c": 9.885}, "sites": [["La", "2g", 0, 0.5, 0.2617], ["Cu", "1a", 0, 0, 0], ["Cu", "2g", 0, 0.5, 0.6131], ["Ag", "1b", 0.5, 0.5, 0], ["As", "1c", 0.5, 0.5, 0.5], ["As", "1d", 0, 0, 0.5], ["As", "2g", 0, 0.5, 0.8541]], "relaxed_in": "r²SCAN", "starting_structure": "a calculated one from the Alexandria database"}, "values": {"filled_shells": {"La 5d": {"electrons_per_atom": 2.1, "centre_eV": null, "lower_mark_eV": null, "upper_mark_eV": -1.2}, "La 4f": {"electrons_per_atom": 0.2, "centre_eV": -2.06, "lower_mark_eV": -5.4, "upper_mark_eV": -0.4}, "Cu 3d": {"electrons_per_atom": 9.7, "centre_eV": -3.67, "lower_mark_eV": -4.9, "upper_mark_eV": -2.4}, "Ag 4d": {"electrons_per_atom": 9.7, "centre_eV": -5.78, "lower_mark_eV": -6.4, "upper_mark_eV": -3.9}, "As 4s": {"electrons_per_atom": 1.6, "centre_eV": -11.69, "lower_mark_eV": -12.8, "upper_mark_eV": -6.0}, "As 4p": {"electrons_per_atom": 3.9, "centre_eV": -3.93, "lower_mark_eV": -6.5, "upper_mark_eV": -1.2}}, "states_at_the_fermi_level_per_eV_per_atom": 0.13, "mean_states_per_eV_per_atom_in_ranges_from_the_fermi_level": {"−1.5 to 0 eV": 0.28, "−0.3 to 0 eV": 0.15, "0 to 0.3 eV": 0.17, "0 to 1.5 eV": 0.79}, "shares_at_the_fermi_level_percent": {"As 4p": 48, "La 5d": 17, "Cu 3d": 12, "La 4f": 11, "As 4s": 4, "Ag 4d": 1, "the rest": 8}, "states_at_the_fermi_level_per_eV_per_atom_of_its_element": {"La 5d": 0.11, "La 4f": 0.071, "Cu 3d": 0.053, "Ag 4d": 0.009, "As 4s": 0.014, "As 4p": 0.16}}, "ground_state": {"method": "r²SCAN", "program": "our DFT code", "energy_above_hull_meV_per_atom": 78, "magnetic_order": "none"}, "notes_on_the_results": {"notes": ["Part of La 5d lies far down, among the s bands, which pull its lower mark down to −10.0 eV, and can pull its centre too, which comes out at −3.77 eV, so neither is given as a value.", "Within 1.5 eV of the Fermi level the density of states, per eV and atom and averaged over about 0.1 eV, is highest (3.38) at the upper end of that range. Within 1.5 eV of the Fermi level it is lowest (0.13) at +0.05 eV."]}, "run_times": {"this_property": ["Our DFT code, r²SCAN single point with density of states (10 atoms, 256 k-points, 1,575-point k-mesh for the density of states): 49 s on 16 vCPUs (Intel Xeon)."]}}